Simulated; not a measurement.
{"formula": "Rb2Tl3InBr6", "space_group": "C2/m", "property": "spin–orbit splittings at the band edges", "method": {"name": "r²SCAN with spin–orbit coupling", "program": "dft", "known_error": "In our tests on 11 semiconductors with no atom heavier than tellurium, r²SCAN's split-off energies were typically 5% under the measured ones (in Carrier and Wei, arXiv:cond-mat/0403409), while its gaps are usually too narrow, and its spin splittings have had only one test against measurement (Sakano et al., arXiv:1205.3005)."}, "notes": ["The bands, and so the gap, were made self-consistent with spin–orbit coupling, with no atom moved.", "The crystal has an inversion, which with time reversal keeps every level twofold, so no band's spins are split.", "Coordinates of k are in the reciprocal axes of the conventional cell.", "The remaining notes are on the crystal's structure and ground state.", "Without spin–orbit coupling, the gap in r²SCAN+rVV10 of a halide of Tl or Pb is typically about 10% too narrow.", "With spin–orbit coupling a gap in r²SCAN+rVV10 is usually too narrow, so it needn't be nearer the real one than the gap without."], "structure": {"cell": {"a": 20.576, "b": 4.722, "c": 9.442, "beta": 103.38}, "sites": [["Rb", "4i", 0.3349, 0, 0.1698], ["Tl", "2a", 0, 0, 0], ["Tl", "4i", 0.3322, 0, 0.6663], ["In", "2c", 0, 0, 0.5], ["Br", "4i", 0.1644, 0, 0.5763], ["Br", "4i", 0.1653, 0, 0.0861], ["Br", "4i", 0.4971, 0, 0.7469]], "relaxed_in": "r²SCAN+rVV10", "starting_structure": "a calculated one from the Alexandria database"}, "values": {"r²SCAN_gap_without_the_coupling_eV": 2.56, "r²SCAN_gap_with_the_coupling_eV": 2.42, "valence_top_at": "near k = (0.1, 0.5, 0)", "conduction_bottom_at": "zone-boundary point k = (1, 0, 0)", "valence_spin_splitting_meV": 0, "valence_spin_splitting_coefficient_α_eV_Å": 0, "conduction_spin_splitting_meV": 0, "conduction_spin_splitting_coefficient_α_eV_Å": 0}, "ground_state": {"method": "r²SCAN+rVV10", "program": "dft", "energy_above_hull_meV_per_atom": 38, "magnetic_order": "none"}, "notes_on_the_results": {"notes": ["Without the coupling, neither edge is a threefold level that lies clear of the other bands, so no split-off energy is given."]}, "run_times": {"this_property": ["r²SCAN single point, 2 runs (12 atoms): 16 s (24 k-points) and 28 s (96 k-points) on 4 vCPUs (Intel Xeon).", "r²SCAN single point with band energies, 2 runs (12 atoms, 24 k-points): 8 s (bands at 48 k-points) and 13 s (bands at 75 k-points) on 16 vCPUs.", "r²SCAN+SOC single point with band energies (12 atoms, 24 k-points, with a search for the band edges over many further k-points): 15 s on 16 vCPUs (Intel Xeon).", "Together these used 13 vCPU-minutes."]}}